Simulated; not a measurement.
{"material": "amorphous Fe₇₈B₁₃Cr₉", "nominal_atomic_percent": {"B": 13.0, "Cr": 9.0, "Fe": 78.0}, "how_its_cells_were_made": "The learned potential PET-OMat-S 1.0 cooled 4 melts of about 100 atoms (starting temperature 2500 to 2700 K) at 68 to 74 K/ps, with its pressure corrected to DFT's, to 45% of their starting temperature, and then to 300 K in a few ps. VASP, in r²SCAN at one k-point, with collinear spin from a ferromagnetic start, then relaxed each glass's atoms and volume at 0 K. So fast a quench leaves more disorder than a real glass has, and the composition may really crystallise or unmix.", "cell": "Number 3 of 4. One cell's values scatter about the glass's.", "atoms_in_the_cell": {"B": 12, "Cr": 9, "Fe": 76}, "structure": {"method": "A learned potential's quench, relaxed in r²SCAN by VASP.", "cubic_cell_side_angstrom": 10.321, "positions_angstrom": {"B": [[5.4, 0.09, 3.37], [3.48, 3.2, 5.85], [3.09, 8.62, 8.27], [7.79, 6.94, 5.85], [4.15, 2.88, 2.39], [8.62, 6.88, 0.3], [9.52, 6.73, 9.0], [3.98, 3.69, 9.94], [1.74, 10.27, 2.59], [6.8, 7.63, 7.12], [2.3, 1.91, 5.83], [2.19, 5.73, 6.79]], "Cr": [[10.25, 1.25, 10.08], [6.88, 9.1, 5.48], [8.99, 3.01, 1.56], [5.64, 3.12, 6.5], [10.06, 10.05, 3.55], [9.31, 8.82, 9.82], [9.23, 5.47, 4.89], [2.06, 2.71, 9.16], [5.2, 7.91, 9.51]], "Fe": [[1.11, 7.66, 8.41], [0.42, 6.6, 0.41], [1.26, 3.86, 6.32], [4.25, 0.02, 9.08], [2.7, 5.3, 0.07], [3.31, 8.98, 2.47], [3.71, 7.06, 3.87], [7.48, 9.87, 3.26], [5.4, 2.62, 8.84], [8.65, 0.38, 1.35], [0.77, 9.01, 1.31], [4.91, 8.55, 7.2], [1.58, 8.34, 4.13], [7.04, 8.55, 0.6], [9.38, 0.04, 8.09], [8.69, 4.94, 9.79], [5.33, 4.13, 1.35], [5.58, 7.11, 5.32], [7.37, 6.82, 8.94], [0.85, 5.23, 8.44], [8.96, 8.02, 7.3], [3.31, 6.57, 8.4], [5.55, 5.97, 7.41], [2.88, 7.61, 6.22], [1.6, 10.0, 8.92], [7.17, 3.04, 0.02], [9.21, 8.28, 4.79], [6.82, 6.2, 1.22], [8.85, 8.1, 2.03], [5.42, 5.2, 9.6], [10.13, 3.73, 3.85], [0.48, 6.82, 6.12], [3.5, 4.32, 7.87], [0.34, 3.84, 0.09], [3.43, 4.89, 2.74], [5.1, 3.4, 4.06], [5.79, 8.19, 2.93], [2.05, 0.32, 4.54], [0.55, 9.43, 6.2], [8.55, 3.13, 5.86], [7.63, 1.73, 7.86], [9.65, 3.13, 8.2], [2.48, 0.47, 0.69], [6.36, 1.76, 2.27], [4.31, 9.31, 4.8], [8.68, 0.39, 5.86], [2.96, 10.09, 6.78], [6.61, 1.41, 4.82], [4.23, 1.35, 5.12], [2.13, 6.89, 2.06], [3.51, 1.91, 7.52], [8.65, 1.74, 3.61], [4.55, 1.8, 0.5], [2.38, 3.05, 3.98], [7.2, 4.19, 8.05], [0.94, 1.34, 7.34], [6.77, 0.61, 10.02], [7.65, 6.83, 3.72], [0.28, 1.79, 5.1], [3.95, 5.16, 5.49], [7.45, 3.97, 3.38], [6.81, 4.97, 5.48], [9.0, 5.5, 7.25], [4.45, 6.77, 1.31], [0.08, 6.79, 3.21], [5.63, 0.55, 7.02], [5.62, 5.66, 3.33], [2.57, 3.03, 1.19], [1.08, 4.66, 2.13], [2.8, 8.31, 0.06], [3.6, 1.04, 2.77], [0.79, 1.81, 2.36], [1.77, 5.6, 4.49], [7.07, 9.38, 8.23], [5.1, 9.85, 1.21], [9.02, 5.41, 1.9]]}}, "density": {"method": "The volume that VASP's r²SCAN gave after the learned potential's quench.", "known_error": "Against 31 measured amorphous metals it was 3% high on average, and its root-mean-square error in a change was 9%.", "g_per_cm3": 7.31}}